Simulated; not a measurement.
{"formula": "YCdInS4", "space_group": "Imma", "property": "orbital make-up of the electronic states", "method": {"name": "r²SCAN, with Löwdin's projections of the states", "program": "our DFT code", "known_error": "In our tests on 61 crystals, our DFT code and VASP agreed within 0.05 eV on a centre and 1 point on a share nine times in ten, but another choice of orbitals often changes a share by 10 to 60% of itself, and typically moves a centre by 0.1 eV, or by 0.3 for an early metal's d and 0.7 for a metal's p."}, "notes": ["Our DFT code projects the states on free atoms' orbitals, made orthogonal by Löwdin's method, and our own script averages over energy, so counts and shares are approximate.", "A shell's centre is the mean energy of the middle 80% of its filled states, over all its element's atoms, and its marks are the means around their 10% and 90% points. Its count includes its share of the bonds, so a formally empty shell has one too.", "In our tests against measurement (in arXiv:1505.05245 and arXiv:2007.11150), r²SCAN put the d states of Zn and Cd 1.6 to 3.2 eV too high.", "Energies are from the valence-band top, and states are counted down to −17 eV. A shell may have gaps between its marks, so its centre is a mean and needn't be a level. Weight in a distant band can pull a mark far out, and the centre too.", "The shares of the highest filled and the lowest empty state are means over any states that are degenerate with them. Those within 0.3 eV can differ, since a flatter band nearby can outweigh that state.", "The rest of the states lies in shells that aren't named, such as most elements' outer s, or in no orbital, as between the atoms. At the lowest empty state it is so large that the named shells are a poor description. Most metals' empty p shells aren't projected on, so their neighbours' counts and shares take in part of that weight.", "The d shell of Y is wide enough to take in part of the neighbours' states, so its weight in the filled states can be too high.", "These states are calculated without spin–orbit coupling, which would split In 5p.", "The remaining notes are on the crystal's structure and ground state.", "The gap in r²SCAN is typically 20 to 30% too narrow, by our tests."], "structure": {"cell": {"a": 7.812, "b": 7.873, "c": 11.12}, "sites": [["Y", "4a", 0, 0, 0], ["Cd", "4e", 0, 0.25, 0.6239], ["In", "4c", 0.25, 0.25, 0.25], ["S", "8h", 0, 0.0223, 0.2469], ["S", "8i", 0.2385, 0.25, 0.0109]], "relaxed_in": "r²SCAN", "starting_structure": "a calculated one from the Alexandria database"}, "values": {"filled_shells": {"Y 4d": {"electrons_per_atom": 1.7, "centre_eV": null, "lower_mark_eV": null, "upper_mark_eV": -0.9}, "Cd 4d": {"electrons_per_atom": 10.0, "centre_eV": -7.51, "lower_mark_eV": -7.6, "upper_mark_eV": -7.3}, "In 5s": {"electrons_per_atom": 0.9, "centre_eV": -5.72, "lower_mark_eV": -12.3, "upper_mark_eV": -3.5}, "In 5p": {"electrons_per_atom": 1.5, "centre_eV": null, "lower_mark_eV": null, "upper_mark_eV": -1.7}, "S 3p": {"electrons_per_atom": 4.9, "centre_eV": -1.67, "lower_mark_eV": -3.9, "upper_mark_eV": -0.4}}, "shares_within_0.3_eV_of_the_valence_band_top_percent": {"S 3p": 95, "Y 4d": 1, "Cd 4d": 1, "the rest": 2}, "shares_within_0.3_eV_of_the_conduction_band_bottom_percent": {"In 5s": 38, "S 3p": 15, "Y 4d": 9, "In 5p": 1, "the rest": 38}, "shares_of_the_highest_filled_state_percent": {"S 3p": 97, "Cd 4d": 1, "the rest": 1}, "shares_of_the_lowest_empty_state_percent": {"In 5s": 38, "S 3p": 10, "Y 4d": 8, "the rest": 45}}, "ground_state": {"method": "r²SCAN", "program": "our DFT code", "energy_above_hull_meV_per_atom": 31, "magnetic_order": "none"}, "notes_on_the_results": {"notes": ["Part of Y 4d lies far down, among the s bands, which pull its lower mark down to −11.6 eV, and can pull its centre too, which comes out at −3.25 eV, so neither is given as a value.", "Part of In 5p lies far down, among the s bands, which pull its lower mark down to −12.0 eV, and can pull its centre too, which comes out at −5.78 eV, so neither is given as a value."]}, "run_times": {"this_property": ["Our DFT code, r²SCAN single point with density of states (14 atoms, 4×4×4 k-mesh, 9×9×9 k-mesh for the density of states): 32 s on 16 vCPUs (Intel Xeon)."]}}